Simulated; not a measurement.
{"formula": "Rh", "space_group": "Fm-3m", "property": "relaxed structure and ground state", "method": {"name": "BEEF-vdW", "program": "VASP 6.6.1", "in_general": "The crystal is relaxed with density functional theory in VASP, a plane-wave PAW code, using BEEF-vdW, a nonlocal van der Waals functional that was trained on molecules, solids and surfaces, with spin. DFT starts from a learned potential's guess (PET-MAD or PET-OMat) where that lies near the starting structure, and from the starting structure too where the guess goes far. A few collinear magnetic orders are tried wherever a moment survives, and the relaxation keeps the starting symmetry unless such an order lowers it. All this is at 0 K, for perfectly ordered crystals, without zero-point energy, spin–orbit coupling or a Hubbard U. VASP gives the energies, forces and stresses, and our own optimiser moves the atoms and the cell, with the stress corrected for the finite cutoff."}, "structure": {"cell": {"a": 3.853}, "sites": [["Rh", "4a", 0, 0, 0]], "relaxed_in": "BEEF-vdW", "starting_structure": "a measured one from the Crystallography Open Database", "before_relaxation": {"space_group": "Fm-3m", "cell": {"a": 3.803}, "sites": [["Rh", "4a", 0, 0, 0]]}}, "values": {"volume_Å3_per_atom": 14.3, "density_g_per_cm3": 11.95, "formation_energy_eV_per_atom": 0.0, "band_gap_eV": 0.0, "magnetic_order": "none"}, "measured": ["Measured at an unlisted temperature: a = 3.803 Å (Wyckoff, Crystal Structures, volume 1, 1963; COD 9008482). The relaxed volume is 4.0% larger."], "notes_on_the_results": {"notes": ["Relaxed Rh: space group Fm-3m, 1 atom in the primitive cell, 14.30 Å³ per atom, 11.95 g/cm³", "Neighbours: Rh has 12 Rh at 2.72 Å [cuboctahedron].", "Formation energy: 0.000 eV per atom, from fcc Rh (space group Fm-3m).", "Magnetism: no moments. No lower state came from starting with parallel or opposed spins.", "Band gap (BEEF-vdW): none, so it is a metal. The density of states at the Fermi level, averaged over about 0.1 eV, is 1.40 per eV per atom."]}, "run_times": {"this_calculation": ["VASP, BEEF-vdW single point, 5 runs (light settings): from 14 s (1 atom, 14×14×14 k-mesh) to 38 s (2 atoms, 1,372 k-points, spin-polarised) on 16 vCPUs, summing to 2.0 min.", "The learned potential PET-OMat, finite-difference Hessian to precondition DFT's relaxation, 2 runs (1 atom): 13 to 15 s each on 4 vCPUs (Intel Xeon).", "VASP, BEEF-vdW relaxation, 2 runs (1 atom, 3 steps): 43 s (15×15×15 k-mesh) and 44 s (20×20×20 k-mesh) on 16 vCPUs (AMD EPYC).", "VASP, BEEF-vdW single point with band energies (1 atom, 14×14×14 k-mesh, bands at 232 k-points): 19 s on 16 vCPUs (Intel Xeon).", "Together these used 62 vCPU-minutes."]}}